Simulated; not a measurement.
{"formula": "BaBr2", "space_group": "P-62m", "property": "refractive index and optical absorption", "method": {"name": "r²SCAN+rVV10 by independent particles, moved to HSE06's gap, without excitons, local fields, phonons or spin–orbit coupling", "program": "dft", "known_error": "In our tests on 54 crystals with direct gaps over 1.2 eV, it missed the refractive index measured below the gap by 3% on average, while Abbe numbers were about a quarter too high, and absorption near the edge was often only half the measured."}, "notes": ["The onsets rest on HSE06's gap, which is too narrow in such halides, and leave out excitons, which lower a real edge and so take back part of that error. In our tests on five, that gap lay from 1.5 eV under the measured edge of absorption to 0.3 above it.", "The remaining notes are on the crystal's structure and ground state.", "The gap of a halide in r²SCAN+rVV10 is typically 25 to 35% too narrow, by our tests."], "caution": "Some of these results are doubtful; see the notes after them.", "structure": {"cell": {"a": 8.482, "c": 4.826}, "sites": [["Ba", "1a", 0, 0, 0], ["Ba", "2d", "1/3", "2/3", 0.5], ["Br", "3f", 0.4093, 0, 0], ["Br", "3g", 0.7435, 0, 0.5]], "relaxed_in": "r²SCAN+rVV10", "starting_structure": "a calculated one from the Materials Cloud three-dimensional crystals database, as copied in the data set Massive Atomic Diversity"}, "values": {"refractive_index_at_long_wavelengths": 1.88, "electronic_permittivity": 3.54, "refractive_index_at_589_nm": 1.92, "refractive_index_at_589_nm_by_polarisation": {"across c": 1.93, "along c": 1.9}, "birefringence_at_long_wavelengths": 0.02, "birefringence_at_589_nm": 0.022, "abbe_number": 34, "onset_of_direct_absorption_at_1_per_μm_eV": 5.71, "onset_above_band_gap_eV": 0.78, "onset_of_direct_absorption_at_10_per_μm_eV": 6.23, "direct_absorption_at_589_nm_per_μm": 0, "efficiency_of_an_ideal_solar_cell_0.5_μm_thick_by_direct_absorption_percent": 0.0}, "measured": ["Measured on BaBr2 (orthorhombic, Pnma): refractive index 1.75 (at 589 nm).", "Measured on BaBr2 (Pnma): refractive index 1.793 (at 589 nm).", "Measured on BaBr2 (Pnma): refractive index 1.75 (single value)."], "ground_state": {"method": "r²SCAN+rVV10", "program": "dft", "energy_above_hull_meV_per_atom": 0, "magnetic_order": "none"}, "notes_on_the_results": {"notes": ["Every transition is moved up by 0.67 eV, which makes the least direct gap 4.92 eV, as in HSE06. That is also its band gap.", "The transition across r²SCAN+rVV10's least direct gap, at Γ, is weak: its Kane energy 2|p|²/m is 0.57 eV, as a mean over polarisations (0.68 across c and 0.35 along c). That is summed over the 3 transitions within about 0.03 eV of the lowest. The first transition at that point whose mean Kane energy is 1 eV or more lies 0.94 eV higher.", "Direct absorption that is under 1 per μm, but can still matter in a thick piece, begins at the least direct gap of 4.92 eV.", "Some polarisation reaches 1 per μm at 5.65 eV, and at 6.01 eV all of them do, a spread of 0.36 eV. By axis, it is first reached at 5.65 eV across c and 6.01 eV along c.", "Up to 12 eV, the mean ε₂, smoothed, has peaks of 7.9 at 7.4 eV and 3.4 at 10.7 eV.", "Spin–orbit coupling, which is left out, narrows the least direct gap by 0.20 eV, and may move the onsets by as much."]}, "run_times": {"this_property": ["HSE06 single point with band energies (9 atoms, 36 k-points, bands at 2 k-points): 21 s on 16 vCPUs (AMD EPYC).", "r²SCAN+rVV10 single point with independent-particle optics, 2 runs (9 atoms, 96 k-points): 22 s (1 k-point for the optics, 40 empty bands) and 6.4 min (67 empty bands) on 4 vCPUs (AMD EPYC).", "Together these used 33 vCPU-minutes."]}}